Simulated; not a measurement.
{"formula": "MgAgZn2", "space_group": "P4mm", "property": "relaxed structure and formation energy", "method": {"name": "r²SCAN", "program": "dft", "known_error": "On alloys and other crystals with few anions or none in our tests, it missed measured formation enthalpies by 0.05 eV per atom and volumes by 1.5% on average. Its competing phases and elements may have used any of our builds. Put on one zero, their energies agreed within 0.13 meV per atom in nine of ten, but about one magnetic run in fifty ended in another state."}, "notes": ["A learned potential took the relaxation's first steps, and DFT finished it. No distortion of lower symmetry was looked for, except any that an order of spins or orbitals brings, so the crystal may be unstable against one.", "The hull is built from a list of measured and predicted phases of these elements, in the same method. Most of those were relaxed by a learned potential and then loosely by DFT, which in a few left the potential's cell as it was.", "In our tests the cohesive energies of 22 transition metals missed by 0.4 eV per atom on average, and a compound carries its elements' errors in proportion.", "The states at the Fermi level are averaged over about 0.1 eV.", "A label such as Zn1 counts that element's sites, in the structure's order.", "The formation energy is relative to hcp Mg, fcc Ag and hcp Zn."], "structure": {"cell": {"a": 3.157, "c": 6.486}, "sites": [["Mg", "1a", 0, 0, 0], ["Ag", "1b", 0.5, 0.5, 0.2737], ["Zn", "1a", 0, 0, 0.5152], ["Zn", "1b", 0.5, 0.5, 0.7297]], "relaxed_in": "r²SCAN", "before_relaxation": {"source": "a calculated one from the Alexandria database", "space_group": "Pmm2", "cell": {"a": 3.187, "b": 3.448, "c": 6.135}, "sites": [["Mg", "1a", 0, 0, 0], ["Ag", "1d", 0.5, 0.5, 0.2617], ["Zn", "1a", 0, 0, 0.5084], ["Zn", "1d", 0.5, 0.5, 0.7345]]}}, "values": {"formation_energy_eV_per_atom": -0.073, "energy_above_hull_meV_per_atom": 71, "cohesive_energy_eV_per_atom": 1.95, "band_gap_eV": 0.0, "states_at_fermi_level_per_eV_per_atom": 0.22, "unenhanced_sommerfeld_coefficient_mJ_per_K2_per_mol_of_atoms": 0.52, "density_g_per_cm3": 6.75, "volume_Å3_per_atom": 16.16, "magnetic_order": "none", "dimensions_of_bonding": 3, "is_polar": true, "nearest_neighbours_Å": {"Zn–Zn": 2.63, "Ag–Zn": 2.73, "Mg–Zn": 2.84}, "neighbours": {"Mg": "5 Zn (4 at 2.84 and 1 at 3.14 Å), 4 Ag at 2.85 Å and 4 Mg at 3.16 Å", "Ag": "5 Zn (4 at 2.73 and 1 at 2.96 Å), 4 Mg at 2.85 Å and 4 Ag at 3.16 Å", "Zn1": "4 Zn at 2.63 Å, 4 Ag at 2.73 Å and 1 Mg at 3.14 Å", "Zn2": "8 Zn (4 at 2.63 and 4 at 3.16 Å), 4 Mg at 2.84 Å and 1 Ag at 2.96 Å"}, "lowest_mixture_of_other_formulas": [{"formula": "Mg2AgZn3", "space_group": "R-3m", "share_of_atoms": 0.692, "formation_energy_eV_per_atom": -0.176, "structure_is_from": "Alexandria"}, {"formula": "Ag6Zn7", "space_group": "R-3m", "share_of_atoms": 0.25, "formation_energy_eV_per_atom": -0.052, "structure_is_from": "Alexandria"}, {"formula": "MgAgZn", "space_group": "Imma", "share_of_atoms": 0.058, "formation_energy_eV_per_atom": -0.17, "structure_is_by_analogy": true}], "energy_above_that_mixture_meV_per_atom": 71}, "notes_on_the_results": {"notes": ["The crystal's relaxation began in space group Pmm2 with 4 atoms in the primitive cell, and ended within 0.03 Å of the higher symmetry of space group P4mm.", "Another structure of this formula, one from OQMD in space group Pmmn, lies 30 meV per atom below the crystal. That structure has a formation energy of −0.103 eV per atom and 16.0 Å³ per atom, and is listed with 8 atoms in its primitive cell. On its own mesh of k-points, that structure's gap is zero in r²SCAN.", "No lower state came from starting with parallel spins."]}, "run_times": {"relaxation_and_ground_state": ["The learned potential PET-MAD, first guess at the structure, which DFT may not use (4 atoms): 14 s on 4 vCPUs (AMD EPYC).", "r²SCAN single point, 4 runs (4 atoms): from 7 s (486 k-points, light settings) to 16 s (486 k-points, spin-polarised, light settings) on 4 vCPUs (Intel Xeon), summing to 44 s.", "r²SCAN relaxation (4 atoms, 576 k-points, 10 steps): 37 s on 4 vCPUs (Intel Xeon).", "r²SCAN relaxation (4 atoms, 3,080 k-points, 11 steps): 30 s on 16 vCPUs (AMD EPYC).", "r²SCAN single point with band energies (4 atoms, 648 k-points, bands at 542 k-points): 17 s on 4 vCPUs (Intel Xeon).", "Together these used 15 vCPU-minutes."]}}